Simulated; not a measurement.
{"formula": "CrP4", "space_group": "C2/c", "property": "magnetocrystalline anisotropy and orbital moments", "method": {"name": "r²SCAN with spin–orbit coupling, in the projected form, by second variation", "program": "dft", "known_error": "Our tests hardly cover such a crystal, and so don't give its error. r²SCAN has no unique form for spins that can tilt. On 60 random magnets with small cells, in the DFT code but with older PAW data and coarser k-meshes, the spin–orbit part in its multicollinear form, which we trust less, differed from the projected form's by a median of 21%, and had the other sign for 6. In the projected form, second variation came within 10% of self-consistent runs for 56 of the 58 of those that had both."}, "notes": ["The anisotropy is for 0 K, and includes the dipolar energy. We haven't tested the orbital moments against measurements.", "The remaining notes are on the crystal's structure and ground state.", "r²SCAN can choose the wrong magnetic order, or give one to a crystal that really has none."], "caution": "Some of these results are doubtful; see the notes after them.", "values": {"anisotropy_constant_MJ_per_m3": 0.0004, "anisotropy_energy_meV_per_magnetic_atom": 0.0002, "hard_axis": "[0.80 0 1]", "direction_is_clear_of_the_known_error": false, "orbital_moments_μB": {"spins along b": {"Cr": -0.005}, "spins along [1 0 −0.39]": {"Cr": -0.006}}}, "structure": {"cell": {"a": 5.188, "b": 10.848, "c": 5.924, "beta": 111.2}, "sites": [["Cr", "4e", 0, 0.0699, 0.25], ["P", "8f", 0.2269, 0.2729, 0.8115], ["P", "8f", 0.2273, 0.4163, 0.319]], "relaxed_in": "r²SCAN", "starting_structure": "a calculated one from the Materials Project"}, "ground_state": {"method": "r²SCAN", "program": "dft", "energy_above_hull_meV_per_atom": 0, "magnetic_order": "antiferromagnetic"}, "notes_on_the_results": {"notes": ["These values may be far off, even in sign, since it is an insulator whose Cr has a d orbital of the minority spin that is 63% full.", "In the calculated order, spins are opposed in all of the Cr–Cr pairs at 3.33 Å. The real crystal's pattern can be another.", "Spin–orbit coupling is added to the collinear state by second variation. In r²SCAN the spin moments within atomic spheres are Cr ±1.49 μB. Without spin–orbit coupling, and on a rough k-mesh, the gap is about 0.2 eV.", "The easiest direction comes out as b. Spins along [1 0 −0.39] cost 0.0002 meV per magnetic atom more, and along [0.80 0 1], the hardest, 0.0665. The barrier between the first two is K = 0.0004 MJ/m³. K is less than semilocal functionals usually miss by in an insulator, so which direction is easier isn't settled.", "In meV per magnetic atom, the energy along [1 0 −0.39] less that along b is made of +0.0012 from spin–orbit coupling in second variation and −0.0010 from the dipolar fields between the atoms (without a sample's shape). Half the change in each element's spin–orbit energy is Cr −0.0003, P +0.0015. That splits what two elements cause together equally between them, and would add up to the first part if second order were exact.", "Orbital moments are means over a site's atoms, projected on orthogonalised (Löwdin) atomic orbitals, in second variation, and positive where parallel to the atom's spin.", "The dipolar part is summed over the spin density of the run without spin–orbit coupling. It leaves out each atom's field on itself, taking an atom to be all the points that lie nearest to it. With touching spheres as the atoms, it would be −0.0019 meV per magnetic atom, in place of −0.0010.", "In its projected form, r²SCAN sees the spin density only along the direction that is being tested, so a tilt of the spins away from that direction has no exchange field.", "The finest k-mesh has 384 points, with a smearing of 0.05 eV. The directions are compared by their free energies at that smearing. The PAW data and the cutoff, of 528 eV, are the defaults of the DFT code.", "The remaining notes are on the crystal's structure and ground state.", "Calculated moments can open a gap as narrow as this crystal's in one that is really a metal, as r²SCAN's do in TaSe₂, though a real gap may also be wider."]}, "run_times": {"this_property": ["r²SCAN single point (20 atoms, 48 k-points, spin-polarised): 35 s on 4 vCPUs (Intel Xeon).", "NumPy and SciPy, dipolar sum over the spin density: 18 s on 4 vCPUs (Intel Xeon).", "r²SCAN single point with force-theorem magnetic anisotropy, continued from the converged state, 2 runs (20 atoms, 48 k-points, spin-polarised): 1.7 min and 4.3 min (384-point k-mesh for the non-self-consistent bands) on 4 vCPUs (Intel Xeon).", "Together these used 28 vCPU-minutes."]}}